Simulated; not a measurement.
{"formula": "Rb2LiRuCl6", "space_group": "P-3m1", "property": "relaxed structure and formation energy", "method": {"name": "r²SCAN+rVV10", "program": "dft"}, "notes": ["A learned potential took the relaxation's first steps, and DFT finished it. No distortion of lower symmetry was looked for, except any that an order of spins or orbitals brings, so the crystal may be unstable against one.", "The hull is built from a list of measured and predicted phases of these elements, in the same method. Most of those were relaxed by a learned potential and then loosely by DFT, which in a few left the potential's cell as it was.", "In our tests the cohesive energies of 22 transition metals missed by 0.4 eV per atom on average, and a compound carries its elements' errors in proportion.", "The formation energy is relative to bcc Rb, bcc Li, hcp Ru and Cl₂ molecules.", "Our list of phases has no other structure of this formula, so none was compared.", "The relaxed crystal is itself among the listed phases, one from the Materials Project.", "Its gap is called direct or indirect in the zone of the magnetic cell, which is twice as large as the crystal's primitive cell and folds its bands.", "Without a U, the gap in r²SCAN+rVV10 of a compound with moments on an open d shell can be several times too narrow.", "The calculation leaves out spin–orbit coupling, which is strong on Ru, and can change or remove the moments, and with them the order and any gap.", "r²SCAN+rVV10 can choose the wrong magnetic order, or give one to a crystal that really has none."], "caution": "Some of these results are doubtful; see the notes after them.", "values": {"formation_energy_eV_per_atom": -1.732, "energy_above_hull_meV_per_atom": 0, "cohesive_energy_eV_per_atom": 3.52, "band_gap_eV": 0.56, "gap_is_direct": false, "least_direct_gap_eV": 0.57, "density_g_per_cm3": 3.34, "volume_Å3_per_atom": 24.43, "magnetic_order": "antiferromagnetic", "kind_of_order_is_decided_in_this_method": false, "net_moment_μB_per_formula_unit": 0.0, "dimensions_of_bonding": 3, "is_polar": false, "nearest_neighbours_Å": {"Ru–Cl": 2.38, "Li–Cl": 2.49, "Rb–Cl": 3.45}, "neighbours": {"Rb": "12 Cl (6 at 3.45, 3 at 3.47 and 3 at 3.73 Å) [RbCl₁₂ anticuboctahedron]", "Li": "6 Cl at 2.49 Å [LiCl₆ octahedron, angles 84 to 96°]", "Ru": "6 Cl at 2.38 Å [RuCl₆ octahedron]", "Cl": "1 Ru at 2.38 Å, 1 Li at 2.49 Å and 4 Rb (2 at 3.45, 1 at 3.47 and 1 at 3.73 Å)"}, "shortest_distances_of_other_pairs_Å": {"Li–Ru": 2.96}, "lowest_mixture_of_other_formulas": [{"formula": "Rb3Ru2Cl9", "space_group": "P6_3/mmc", "share_of_atoms": 0.7, "formation_energy_eV_per_atom": -1.531, "structure_is_by_analogy": true}, {"formula": "RbLiCl2", "space_group": "Cmcm", "share_of_atoms": 0.2, "formation_energy_eV_per_atom": -2.208, "structure_is_from": "the Materials Project"}, {"formula": "LiCl", "space_group": "Fm-3m", "share_of_atoms": 0.1, "formation_energy_eV_per_atom": -2.126, "structure_is_from": "the Materials Project"}], "energy_above_that_mixture_meV_per_atom": -6}, "structure": {"cell": {"a": 6.907, "c": 5.912}, "sites": [["Rb", "2d", "1/3", "2/3", 0.2604], ["Li", "1a", 0, 0, 0], ["Ru", "1b", 0, 0, 0.5], ["Cl", "6i", 0.1616, 0.8384, 0.7337]], "relaxed_in": "r²SCAN+rVV10", "before_relaxation": {"source": "a calculated one from the Materials Project", "space_group": "P-3m1", "cell": {"a": 7.113, "c": 6.053}, "sites": [["Rb", "2d", "1/3", "2/3", 0.2468], ["Li", "1a", 0, 0, 0], ["Ru", "1b", 0, 0, 0.5], ["Cl", "6i", 0.1575, 0.8425, 0.731]]}}, "notes_on_the_results": {"notes": ["Through its 6 Cl, Li shares faces with 2 Ru. Through its 6 Cl, Ru shares faces with 2 Li. That count leaves out Rb.", "The magnetic order is undecided, since the lowest states are too close to rank with confidence.", "In its magnetic order, a distortion strains the crystal by up to 0.9% and shifts atoms by up to 0.04 Å, which is averaged out in the structure that is given."], "on_the_method": {"known_error": "On compounds with a large volume per atom in our tests, it missed measured formation enthalpies by 0.06 eV per atom and volumes by 1.7% on average. Its competing phases and elements may have used any of our builds. Put on one zero, their energies agreed within 0.13 meV per atom in nine of ten, but about one magnetic run in fifty ended in another state."}}, "run_times": {"relaxation_and_ground_state": ["The learned potential PET-MAD, first guess at the structure, which DFT may not use (10 atoms): 18 s on 4 vCPUs (AMD EPYC).", "r²SCAN+rVV10 single point, 4 runs (10 atoms, spin-polarised): from 30 s (5×5×5 k-mesh, light settings) to 40 s (48 k-points) on 4 vCPUs (Intel Xeon), summing to 2.3 min.", "r²SCAN+rVV10 single point, 2 runs (spin-polarised): 13 s (10 atoms, 441 k-points) and 14 s (20 atoms, 75 k-points, light settings) on 16 vCPUs.", "r²SCAN+rVV10 relaxation (10 atoms, 189 k-points, spin-polarised, 5 steps): 27 s on 16 vCPUs (AMD EPYC).", "r²SCAN+rVV10 single point (10 atoms, 150 k-points, light settings): 7 s on 4 vCPUs (Intel Xeon).", "r²SCAN+rVV10 single point, 9 runs (spin-polarised): from 6 s (10 atoms, 5×5×5 k-mesh, light settings) to 29 s (20 atoms, 144 k-points) on 16 vCPUs, summing to 2.3 min.", "r²SCAN+rVV10 relaxation, 3 runs (spin-polarised): from 21 s (20 atoms, 48 k-points, 5 steps) to 39 s (20 atoms, 45 k-points, 6 steps) on 16 vCPUs (Intel Xeon), summing to 87 s.", "r²SCAN+rVV10 single point with band energies, 2 runs (20 atoms, 144 k-points, spin-polarised): 47 s (bands at 10 k-points) and 89 s (bands at 78 k-points) on 16 vCPUs (Intel Xeon).", "Together these used 2.0 vCPU-hours."]}}